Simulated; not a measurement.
{"formula": "InGaSb2", "space_group": "P-4m2", "property": "electric field gradients and quadrupole couplings", "method": {"name": "r²SCAN+rVV10", "program": "dft", "known_error": "In our tests on 74 crystals, 83 quadrupole couplings of various elements lay typically 10% from the measured ones, and within 25% four times in five, though small ones can be far off."}, "notes": ["The gradients are for atoms at rest. Vzz is the tensor's principal value of largest size. A coupling is the size of eQVzz/h, for the isotope's tabulated quadrupole moment Q (Stone, IAEA, INDC(NDS)-0833, 2021).", "Spin–orbit coupling is left out, which can move the gradients at and beside In and Sb. In our tests it moved some heavy elements' by next to nothing, and Bi's in Bi₂Se₃ by over half."], "caution": "The crystal's structure or ground state is in some doubt; see the notes after the results.", "values": {"sites": {"In": {"Vzz_1e21_V_per_m2": -1.77, "asymmetry": 0.0, "isotope": "115In", "quadrupole_coupling_size_MHz": 33.1, "highest_NQR_line_MHz": 5.52}, "Ga": {"Vzz_1e21_V_per_m2": 0.78, "asymmetry": 0.0, "isotope": "69Ga", "quadrupole_coupling_size_MHz": 3.23, "highest_NQR_line_MHz": 1.62}, "Sb": {"Vzz_1e21_V_per_m2": -4.25, "asymmetry": 0.73, "Vzz_axis": "at right angles to c", "isotope": "121Sb", "quadrupole_coupling_size_MHz": 55.7, "highest_NQR_line_MHz": 15.4}}}, "structure": {"cell": {"a": 4.455, "c": 6.346}, "sites": [["In", "1a", 0, 0, 0], ["Ga", "1c", 0.5, 0.5, 0.5], ["Sb", "2g", 0, 0.5, 0.2674]], "relaxed_in": "r²SCAN+rVV10", "starting_structure": "a calculated one from the Materials Project"}, "ground_state": {"method": "r²SCAN+rVV10", "program": "dft", "energy_above_hull_meV_per_atom": 17, "magnetic_order": "none"}, "notes_on_the_results": {"notes": ["By Löwdin's projections, Sb's p orbital along the axis of Vzz holds 1.18 electrons, and the two across it 1.13 each on average. These counts move charge from anions to cations, so they compare only between sites with like neighbours, and to about 0.03 electron. In our tests an imbalance of under 0.2 electron followed the gradient poorly.", "The remaining notes are on the crystal's structure and ground state.", "Another structure of this formula, one from Alexandria in space group I-42d, lies 11 meV per atom below the crystal.", "In r²SCAN+rVV10, a gap as narrow as this crystal's is often half the real one, or less."]}, "run_times": {"this_property": ["r²SCAN+rVV10 single point with electric field gradients, 2 runs (4 atoms): 10 s (2,916 k-points) and 20 s (7,776 k-points) on 16 vCPUs (AMD EPYC).", "r²SCAN+rVV10 single point (4 atoms, 1,694 k-points): 21 s on 4 vCPUs (AMD EPYC).", "Together these used 9.4 vCPU-minutes."]}}